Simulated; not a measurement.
{"formula": "K2Ba2US6", "space_group": "C2/m", "property": "electric field gradients and quadrupole couplings", "method": {"name": "r²SCAN+rVV10", "program": "dft", "known_error": "In our tests on 74 crystals, 83 quadrupole couplings of various elements lay typically 10% from the measured ones, and within 25% four times in five, though small ones can be far off."}, "notes": ["The gradients are for atoms at rest. Vzz is the tensor's principal value of largest size. A coupling is the size of eQVzz/h, for the isotope's tabulated quadrupole moment Q (Stone, IAEA, INDC(NDS)-0833, 2021). A site's number counts its element's sites in the structure's order. The gradients are calculated with harder PAW data than usual, which can change the gradients at elements other than U by about a tenth.", "Spin–orbit coupling is left out, which can move the gradients at and beside U. In our tests it moved some heavy elements' by next to nothing, and Bi's in Bi₂Se₃ by over half.", "The remaining notes are on the crystal's structure and ground state.", "The gap in r²SCAN+rVV10 is typically 20 to 30% too narrow, by our tests.", "With spin–orbit coupling a gap in r²SCAN+rVV10 is usually too narrow, so it needn't be nearer the real one than the gap without."], "structure": {"cell": {"a": 7.754, "b": 12.764, "c": 7.568, "beta": 109.88}, "sites": [["K", "4g", 0, 0.1766, 0], ["Ba", "4h", 0, 0.3388, 0.5], ["U", "2c", 0, 0, 0.5], ["S", "4i", 0.198, 0, 0.2905], ["S", "8j", 0.2087, 0.1434, 0.7061]], "relaxed_in": "r²SCAN+rVV10", "starting_structure": "a calculated one from the Alexandria database"}, "values": {"sites": {"K": {"Vzz_1e21_V_per_m2": -1.07, "asymmetry": 0.64, "isotope": "39K", "quadrupole_coupling_size_MHz": 1.55, "highest_NQR_line_MHz": 0.828}, "Ba": {"Vzz_1e21_V_per_m2": 7.99, "asymmetry": 0.42, "isotope": "137Ba", "quadrupole_coupling_size_MHz": 45.6, "highest_NQR_line_MHz": 23.4}, "U": {"Vzz_1e21_V_per_m2": 4.5, "asymmetry": 0.39, "Vzz_axis": "at 60° to its shortest bond (to S)"}, "S1": {"Vzz_1e21_V_per_m2": 1.12, "asymmetry": 0.37, "isotope": "33S", "quadrupole_coupling_size_MHz": 1.88, "highest_NQR_line_MHz": 0.96}, "S2": {"Vzz_1e21_V_per_m2": 1.63, "asymmetry": 0.36, "isotope": "33S", "quadrupole_coupling_size_MHz": 2.73, "highest_NQR_line_MHz": 1.39}}}, "ground_state": {"method": "r²SCAN+rVV10", "program": "dft", "energy_above_hull_meV_per_atom": 104, "magnetic_order": "none"}, "run_times": {"this_property": ["r²SCAN+rVV10 single point with electric field gradients (11 atoms, 5×5×5 k-mesh, 800 eV cutoff): 59 s on 16 vCPUs (Intel Xeon)."]}}